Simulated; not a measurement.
{"formula": "Au13Si2", "space_group": "P-1", "property": "plasma frequency and Fermi velocity", "method": {"name": "r²SCAN", "program": "The DFT code and BoltzTraP2 26.3.1", "known_error": "In our tests on 28 metals, its plasma frequencies missed the measured ones by 13% in the median and were mostly too high, most of all in the magnets Fe and FeSn, at 1.7 and 2.6 times the measured."}, "notes": ["BoltzTraP2 interpolated the bands from 8570 irreducible k-points. The sums over the Fermi surface are at 300 K, without spin–orbit coupling. The plasma frequency is Drude's, unscreened. All electrons are taken to have one mean free path λ, which isn't calculated. Correlations that make electrons heavier are left out."], "structure": {"cell": {"a": 5.129, "b": 6.487, "c": 8.521, "alpha": 76.5, "beta": 85.61, "gamma": 80}, "sites": [["Au", "1a", 0, 0, 0], ["Au", "2i", 0.0275, 0.596, 0.2699], ["Au", "2i", 0.2425, 0.5926, 0.9456], ["Au", "2i", 0.2599, 0.1009, 0.5682], ["Au", "2i", 0.2559, 0.2022, 0.1952], ["Au", "2i", 0.4221, 0.6067, 0.6276], ["Au", "2i", 0.4832, 0.1918, 0.862], ["Si", "2i", 0.2219, 0.849, 0.3863]], "relaxed_in": "r²SCAN", "starting_structure": "a calculated one from the Alexandria database"}, "values": {"plasma_frequency_eV": 4.75, "rms_fermi_velocity_1e5_m_per_s": 6.83, "resistivity_times_mean_free_path_1e-16_ohm_m2": 16.1, "lowest_plasma_frequency_eV": 4.52, "highest_plasma_frequency_eV": 5.0, "resistivity_times_mean_free_path_along_best_axis_1e-16_ohm_m2": 14.5, "resistivity_times_mean_free_path_along_worst_axis_1e-16_ohm_m2": 17.6}, "ground_state": {"method": "r²SCAN", "program": "dft", "energy_above_hull_meV_per_atom": 62, "magnetic_order": "none"}, "notes_on_the_results": {"notes": ["The plasma frequency is 5.00 eV at 4° from [011], 4.72 at 13° from [01−1] and 4.52 at 4° from the normal to the bc plane, with a root mean square of 4.75. On their own k-mesh, these sums have 0.33 states per eV and atom at the Fermi level.", "The resistivity times λ is 14.5 × 10⁻¹⁶ Ω m² at 2° from [011], 16.6 at 18° from [01−1] and 17.6 at 3° from the normal to the bc plane, with a harmonic mean of 16.1."]}, "run_times": {"this_property": ["r²SCAN single point with band energies, 25 runs (15 atoms, 192 k-points): from 24 s (bands at 600 k-points) to 74 s (bands at 714 k-points) on 16 vCPUs, summing to 18 min.", "BoltzTraP2, band interpolation and Boltzmann transport, 4 runs (15 atoms, 6 bands): from 5 s (152 irreducible k-points) to 46 s (3,002 irreducible k-points) on 4 vCPUs (Intel Xeon), summing to 67 s.", "BoltzTraP2, band interpolation and Boltzmann transport (15 atoms, 6 bands, 8,570 irreducible k-points): 2.2 min on 32 vCPUs (AMD EPYC).", "Together these used 6.2 vCPU-hours."]}}